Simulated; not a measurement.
{"formula": "GdOs2CP", "space_group": "Cmcm", "property": "plasma frequency and Fermi velocity", "method": {"name": "r²SCAN", "program": "The DFT code and BoltzTraP2 26.3.1", "known_error": "In our tests on 28 metals, its plasma frequencies missed the measured ones by 13% in the median and were mostly too high, most of all in the magnets Fe and FeSn, at 1.7 and 2.6 times the measured."}, "notes": ["BoltzTraP2 interpolated the bands from 605 irreducible k-points. The sums over the Fermi surface are at 300 K, without spin–orbit coupling. The plasma frequency is Drude's, unscreened. All electrons are taken to have one mean free path λ, which isn't calculated. Correlations that make electrons heavier are left out.", "These are the figures of the magnetic order that is given, and can change much with that order.", "The remaining notes are on the crystal's structure and ground state.", "r²SCAN can choose the wrong magnetic order in a metal."], "structure": {"cell": {"a": 3.844, "b": 11.034, "c": 7.037}, "sites": [["Gd", "4c", 0, 0.4552, 0.25], ["Os", "8f", 0, 0.1667, 0.0532], ["C", "4a", 0, 0, 0], ["P", "4c", 0, 0.7303, 0.25]], "relaxed_in": "r²SCAN", "starting_structure": "a calculated one from the Open Quantum Materials Database"}, "values": {"plasma_frequency_eV": 3.16, "rms_fermi_velocity_1e5_m_per_s": 4.19, "resistivity_times_mean_free_path_1e-16_ohm_m2": 21.9, "lowest_plasma_frequency_eV": 2.15, "highest_plasma_frequency_eV": 4.05, "resistivity_times_mean_free_path_along_best_axis_1e-16_ohm_m2": 13.9, "resistivity_times_mean_free_path_along_worst_axis_1e-16_ohm_m2": 44.1}, "ground_state": {"method": "r²SCAN", "program": "dft", "energy_above_hull_meV_per_atom": 152, "magnetic_order": "antiferromagnetic"}, "notes_on_the_results": {"notes": ["The plasma frequency is 4.05 eV along c, 2.99 along a and 2.15 along b, with a root mean square of 3.16. On their own k-mesh, these sums have 0.33 states per eV and atom at the Fermi level.", "The resistivity times λ is 13.9 × 10⁻¹⁶ Ω m² along c, 23.6 along a and 44.1 along b, with a harmonic mean of 21.9."]}, "run_times": {"this_property": ["r²SCAN single point with band energies, 5 runs (10 atoms, 600 k-points, spin-polarised): from 34 s (bands at 102 k-points) to 62 s (bands at 605 k-points) on 16 vCPUs (AMD EPYC), summing to 4.3 min.", "BoltzTraP2, band interpolation and Boltzmann transport, 3 runs (10 atoms, 8 bands): from 4 s (102 irreducible k-points) to 5 s (605 irreducible k-points) on 4 vCPUs (AMD EPYC), summing to 14 s.", "Together these used 70 vCPU-minutes."]}}